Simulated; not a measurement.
{"series": "Protons in whole cells of amorphous In–Ga–Zn oxides with Ga:Zn = 1:2", "what_changes": "In's share of the cations, and the rate of cooling where the members' names differ in it", "about": "These values are gathered from the members' own records, and the series may have further members that aren't given here. A pair of members is compared in the methods that have both. The methods disagree on it if two put it in opposite orders, each by more than any stated margin, and it's otherwise too close to tell if one is within that margin. Signs are counted likewise. A percentage is null where the mean size is within the margin. Agreement between methods doesn't show that they're right.", "quantities": [{"quantity": "the mean over cells of the level (+1/−1) between a cell's lowest forms, with H⁻ alone at −1, from the conduction edge, in eV", "methods_and_checks": ["Plane-wave PAW DFT, in periodic amorphous cells of about 72 metal atoms that a learned potential quenched and r²SCAN relaxed. r²SCAN found the structures, and the hybrids are single points there. DD-PBE0 has 1/ε∞ of exact exchange, and HISS is a double range-separated hybrid. \"HSE06, relaxed\" is no single point, but has each structure converged again in HSE06. The hybrids ran only at each cell's weightiest sites and saddles, of which there are mostly 10 to 25. The film wasn't annealed about the proton. At −1, H may be H⁻ on metal, or a hydroxyl beside two electrons that metals trap, which in In–Ga–Zn oxides is usually the lower. The methods share their cells, so they can agree on a difference that is only the cells' scatter, and the margin is only about one standard error of a difference. A formation energy has the Fermi level at the same method's conduction edge, with the atoms at rest, counts O from ½O₂ and H from ½H₂, and has Kumagai and Oba's correction for a charge's images, as the mean over the cell's converged structures at that charge. The level is the Fermi level at which the lowest forms that were found at the two charges tie, wherever they lie in the cell. It's counted from that edge, so one in the gap is negative. We found no measured thermodynamic level or formation energy of this defect in an amorphous film, so those and their trends with composition are unchecked. r²SCAN and HSE06 make H a shallow donor in crystalline ZnO, In₂O₃ and β-Ga₂O₃, as H or muonium is observed to be, while DD-PBE0 and HISS put its (+1/−1) level 0.3 eV under β-Ga₂O₃'s conduction edge. In dense amorphous InGaZnO₄ each method makes the lowest H⁺ stabler than the lowest H⁻ up to the conduction edge, in all eight cells, and in HSE06 no neutral atom was stable at any of 58 sites, as measured carriers and muons imply. A hydroxyl beside two trapped electrons, which was searched after that check, is stabler than the cell's lowest H⁺ at the edge in one of them in DD-PBE0 and HISS, and in none in r²SCAN or HSE06. With no bar set, H⁻'s filled level there (at the 50 or so sites where it stood out from the valence band) was on average 27% shallower in HSE06 than a measured state that grows with H but may be OH's, and 3 to 6% deeper in HISS and DD-PBE0. Five of hydrogen's harmonic wavenumbers in crystalline ZnO and In₂O₃ were 5.3% from measured ones in r²SCAN (root mean square, with the stretches' anharmonicity taken out), which just misses our bar of 5%. HSE06's gap of amorphous InGaZnO₄ is 21% under measured ones, and DD-PBE0's and HISS's are 8 to 9% over."], "members": [{"member": "In:Ga:Zn = 0:1:2, cooled at 30 K/ps", "note": "7 cells have it, and the standard error is about 0.08.", "r²SCAN": 0.62, "HSE06": 0.41, "DD-PBE0": -0.09, "HISS": 0.08, "HSE06, relaxed": 0.39}, {"member": "In:Ga:Zn = 1:3:6, cooled at 10 K/ps", "note": "8 cells have it, and the standard error is about 0.07.", "r²SCAN": 0.71, "HSE06": 0.51, "DD-PBE0": 0.06, "HISS": 0.14, "HSE06, relaxed": 0.48}, {"member": "In:Ga:Zn = 1:1:2, cooled at 30 K/ps", "note": "8 cells have it, and the standard error is about 0.05. In one of those cells a low site came from another search, which did anneal the film.", "r²SCAN": 0.99, "HSE06": 0.82, "DD-PBE0": 0.4, "HISS": 0.46, "HSE06, relaxed": 0.79}, {"member": "In:Ga:Zn = 2:1:2, cooled at 10 K/ps", "note": "6 cells have it, and the standard error is about 0.04.", "r²SCAN": 1.19, "HSE06": 1.04, "DD-PBE0": 0.68, "HISS": 0.72, "HSE06, relaxed": 1.0}, {"member": "In:Ga:Zn = 3:1:2, cooled at 10 K/ps", "note": "7 cells have it, and the standard error is about 0.03.", "r²SCAN": 1.21, "HSE06": 1.05, "DD-PBE0": 0.7, "HISS": 0.66, "HSE06, relaxed": 1.01}], "agreement": {"margin": 0.12, "all methods": {"on_each_member's_sign": {"agree": 3, "disagree": 0, "too_close_to_tell": 2}, "on_each_pair's_order": {"agree": 8, "disagree": 0, "too_close_to_tell": 2}}, "HSE06 against r²SCAN": {"on_each_member's_sign": {"agree": 5, "disagree": 0}, "on_each_pair's_order": {"agree": 8, "disagree": 0, "too_close_to_tell": 2}, "mean_difference": -0.178, "mean_absolute_difference_as_percent_of_the_mean_size": 18.9, "mean_absolute_difference_in_changes_between_members_as_percent_of_their_mean_size": 9.6}, "DD-PBE0 against r²SCAN": {"on_each_member's_sign": {"agree": 3, "disagree": 0, "too_close_to_tell": 2}, "on_each_pair's_order": {"agree": 8, "disagree": 0, "too_close_to_tell": 2}, "mean_difference": -0.594, "mean_absolute_difference_as_percent_of_the_mean_size": 62.9, "mean_absolute_difference_in_changes_between_members_as_percent_of_their_mean_size": 32.5}, "HISS against r²SCAN": {"on_each_member's_sign": {"agree": 4, "disagree": 0, "too_close_to_tell": 1}, "on_each_pair's_order": {"agree": 8, "disagree": 0, "too_close_to_tell": 2}, "mean_difference": -0.532, "mean_absolute_difference_as_percent_of_the_mean_size": 56.4, "mean_absolute_difference_in_changes_between_members_as_percent_of_their_mean_size": 13.3}, "HSE06, relaxed against r²SCAN": {"on_each_member's_sign": {"agree": 5, "disagree": 0}, "on_each_pair's_order": {"agree": 8, "disagree": 0, "too_close_to_tell": 2}, "mean_difference": -0.21, "mean_absolute_difference_as_percent_of_the_mean_size": 22.2, "mean_absolute_difference_in_changes_between_members_as_percent_of_their_mean_size": 6.6}}}, {"quantity": "the mean over cells of the level (+1/−1) between a cell's lowest forms, with the lower of H⁻ and a hydroxyl beside two trapped electrons, from the conduction edge, in eV", "methods_and_checks": ["Plane-wave PAW DFT, in periodic amorphous cells of about 72 metal atoms that a learned potential quenched and r²SCAN relaxed. r²SCAN found the structures, and the hybrids are single points there. DD-PBE0 has 1/ε∞ of exact exchange, and HISS is a double range-separated hybrid. \"HSE06, relaxed\" is no single point, but has each structure converged again in HSE06. The hybrids ran only at each cell's weightiest sites and saddles, of which there are mostly 10 to 25. The film wasn't annealed about the proton. At −1, H may be H⁻ on metal, or a hydroxyl beside two electrons that metals trap, which in In–Ga–Zn oxides is usually the lower. The methods share their cells, so they can agree on a difference that is only the cells' scatter, and the margin is only about one standard error of a difference. A formation energy has the Fermi level at the same method's conduction edge, with the atoms at rest, counts O from ½O₂ and H from ½H₂, and has Kumagai and Oba's correction for a charge's images, as the mean over the cell's converged structures at that charge. The level is the Fermi level at which the lowest forms that were found at the two charges tie, wherever they lie in the cell. It's counted from that edge, so one in the gap is negative. At −1, H was also searched throughout the cell as a hydroxyl beside two electrons that metals trap, mostly by drawing two metals together as the O between them made way. That search was at (¼, ¼, ¼), and passed over any form whose undoing left the glass itself lower. Each such form has its own correction for images. It had no hops, so how fast it arises is unknown. We found no measured thermodynamic level or formation energy of this defect in an amorphous film, so those and their trends with composition are unchecked. r²SCAN and HSE06 make H a shallow donor in crystalline ZnO, In₂O₃ and β-Ga₂O₃, as H or muonium is observed to be, while DD-PBE0 and HISS put its (+1/−1) level 0.3 eV under β-Ga₂O₃'s conduction edge. In dense amorphous InGaZnO₄ each method makes the lowest H⁺ stabler than the lowest H⁻ up to the conduction edge, in all eight cells, and in HSE06 no neutral atom was stable at any of 58 sites, as measured carriers and muons imply. A hydroxyl beside two trapped electrons, which was searched after that check, is stabler than the cell's lowest H⁺ at the edge in one of them in DD-PBE0 and HISS, and in none in r²SCAN or HSE06. With no bar set, H⁻'s filled level there (at the 50 or so sites where it stood out from the valence band) was on average 27% shallower in HSE06 than a measured state that grows with H but may be OH's, and 3 to 6% deeper in HISS and DD-PBE0. Five of hydrogen's harmonic wavenumbers in crystalline ZnO and In₂O₃ were 5.3% from measured ones in r²SCAN (root mean square, with the stretches' anharmonicity taken out), which just misses our bar of 5%. HSE06's gap of amorphous InGaZnO₄ is 21% under measured ones, and DD-PBE0's and HISS's are 8 to 9% over."], "members": [{"member": "In:Ga:Zn = 0:1:2, cooled at 30 K/ps", "note": "7 cells have it, and the standard error is about 0.08.", "r²SCAN": 0.58, "HSE06": 0.38, "DD-PBE0": -0.11, "HISS": 0.07, "HSE06, relaxed": 0.36}, {"member": "In:Ga:Zn = 1:3:6, cooled at 10 K/ps", "note": "8 cells have it, and the standard error is about 0.09. In 1 of those cells it rests on a trap that is shallow in r²SCAN, and half or more of such forms ionised in a larger cell.", "r²SCAN": 0.57, "HSE06": 0.33, "DD-PBE0": -0.1, "HISS": 0.04, "HSE06, relaxed": 0.31}, {"member": "In:Ga:Zn = 1:1:2, cooled at 30 K/ps", "note": "8 cells have it, and the standard error is about 0.07. In 2 of those cells it rests on a trap that is shallow in r²SCAN, and half or more of such forms ionised in a larger cell. In one of those cells a low site came from another search, which did anneal the film.", "r²SCAN": 0.7, "HSE06": 0.51, "DD-PBE0": 0.11, "HISS": 0.25, "HSE06, relaxed": 0.48}, {"member": "In:Ga:Zn = 2:1:2, cooled at 10 K/ps", "note": "6 cells have it, and the standard error is about 0.04. In 4 of those cells it rests on a trap that is shallow in r²SCAN, and half or more of such forms ionised in a larger cell.", "r²SCAN": 0.94, "HSE06": 0.76, "DD-PBE0": 0.41, "HISS": 0.49, "HSE06, relaxed": 0.71}, {"member": "In:Ga:Zn = 3:1:2, cooled at 10 K/ps", "note": "7 cells have it, and the standard error is about 0.05. In 4 of those cells it rests on a trap that is shallow in r²SCAN, and half or more of such forms ionised in a larger cell.", "r²SCAN": 1.01, "HSE06": 0.84, "DD-PBE0": 0.51, "HISS": 0.56, "HSE06, relaxed": 0.79}], "agreement": {"margin": 0.12, "all methods": {"on_each_member's_sign": {"agree": 2, "disagree": 0, "too_close_to_tell": 3}, "on_each_pair's_order": {"agree": 7, "disagree": 0, "too_close_to_tell": 3}}, "HSE06 against r²SCAN": {"on_each_member's_sign": {"agree": 5, "disagree": 0}, "on_each_pair's_order": {"agree": 7, "disagree": 0, "too_close_to_tell": 3}, "mean_difference": -0.196, "mean_absolute_difference_as_percent_of_the_mean_size": 25.8, "mean_absolute_difference_in_changes_between_members_as_percent_of_their_mean_size": 12.9}, "DD-PBE0 against r²SCAN": {"on_each_member's_sign": {"agree": 2, "disagree": 0, "too_close_to_tell": 3}, "on_each_pair's_order": {"agree": 7, "disagree": 0, "too_close_to_tell": 3}, "mean_difference": -0.596, "mean_absolute_difference_as_percent_of_the_mean_size": 78.4, "mean_absolute_difference_in_changes_between_members_as_percent_of_their_mean_size": 41.9}, "HISS against r²SCAN": {"on_each_member's_sign": {"agree": 3, "disagree": 0, "too_close_to_tell": 2}, "on_each_pair's_order": {"agree": 7, "disagree": 0, "too_close_to_tell": 3}, "mean_difference": -0.478, "mean_absolute_difference_as_percent_of_the_mean_size": 62.9, "mean_absolute_difference_in_changes_between_members_as_percent_of_their_mean_size": 17.7}, "HSE06, relaxed against r²SCAN": {"on_each_member's_sign": {"agree": 5, "disagree": 0}, "on_each_pair's_order": {"agree": 7, "disagree": 0, "too_close_to_tell": 3}, "mean_difference": -0.23, "mean_absolute_difference_as_percent_of_the_mean_size": 30.3, "mean_absolute_difference_in_changes_between_members_as_percent_of_their_mean_size": 7.3}}}, {"quantity": "the mean over cells of a cell's lowest formation energy at charge +1, with the Fermi level at the conduction edge, in eV", "methods_and_checks": ["Plane-wave PAW DFT, in periodic amorphous cells of about 72 metal atoms that a learned potential quenched and r²SCAN relaxed. r²SCAN found the structures, and the hybrids are single points there. DD-PBE0 has 1/ε∞ of exact exchange, and HISS is a double range-separated hybrid. \"HSE06, relaxed\" is no single point, but has each structure converged again in HSE06. The hybrids ran only at each cell's weightiest sites and saddles, of which there are mostly 10 to 25. The film wasn't annealed about the proton. At −1, H may be H⁻ on metal, or a hydroxyl beside two electrons that metals trap, which in In–Ga–Zn oxides is usually the lower. The methods share their cells, so they can agree on a difference that is only the cells' scatter, and the margin is only about one standard error of a difference. A formation energy has the Fermi level at the same method's conduction edge, with the atoms at rest, counts O from ½O₂ and H from ½H₂, and has Kumagai and Oba's correction for a charge's images, as the mean over the cell's converged structures at that charge. The level is the Fermi level at which the lowest forms that were found at the two charges tie, wherever they lie in the cell. It's counted from that edge, so one in the gap is negative. We found no measured thermodynamic level or formation energy of this defect in an amorphous film, so those and their trends with composition are unchecked. r²SCAN and HSE06 make H a shallow donor in crystalline ZnO, In₂O₃ and β-Ga₂O₃, as H or muonium is observed to be, while DD-PBE0 and HISS put its (+1/−1) level 0.3 eV under β-Ga₂O₃'s conduction edge. In dense amorphous InGaZnO₄ each method makes the lowest H⁺ stabler than the lowest H⁻ up to the conduction edge, in all eight cells, and in HSE06 no neutral atom was stable at any of 58 sites, as measured carriers and muons imply. A hydroxyl beside two trapped electrons, which was searched after that check, is stabler than the cell's lowest H⁺ at the edge in one of them in DD-PBE0 and HISS, and in none in r²SCAN or HSE06. With no bar set, H⁻'s filled level there (at the 50 or so sites where it stood out from the valence band) was on average 27% shallower in HSE06 than a measured state that grows with H but may be OH's, and 3 to 6% deeper in HISS and DD-PBE0. Five of hydrogen's harmonic wavenumbers in crystalline ZnO and In₂O₃ were 5.3% from measured ones in r²SCAN (root mean square, with the stretches' anharmonicity taken out), which just misses our bar of 5%. HSE06's gap of amorphous InGaZnO₄ is 21% under measured ones, and DD-PBE0's and HISS's are 8 to 9% over."], "members": [{"member": "In:Ga:Zn = 0:1:2, cooled at 30 K/ps", "note": "7 cells have it, and the standard error is about 0.09.", "r²SCAN": -0.95, "HSE06": -0.73, "DD-PBE0": -0.26, "HISS": -0.48, "HSE06, relaxed": -0.71}, {"member": "In:Ga:Zn = 1:3:6, cooled at 10 K/ps", "note": "8 cells have it, and the standard error is about 0.05.", "r²SCAN": -0.95, "HSE06": -0.76, "DD-PBE0": -0.34, "HISS": -0.52, "HSE06, relaxed": -0.73}, {"member": "In:Ga:Zn = 1:1:2, cooled at 30 K/ps", "note": "8 cells have it, and the standard error is about 0.06. In one of those cells a low site came from another search, which did anneal the film.", "r²SCAN": -1.2, "HSE06": -1.03, "DD-PBE0": -0.63, "HISS": -0.73, "HSE06, relaxed": -1.0}, {"member": "In:Ga:Zn = 2:1:2, cooled at 10 K/ps", "note": "6 cells have it, and the standard error is about 0.06.", "r²SCAN": -1.44, "HSE06": -1.3, "DD-PBE0": -0.96, "HISS": -1.07, "HSE06, relaxed": -1.26}, {"member": "In:Ga:Zn = 3:1:2, cooled at 10 K/ps", "note": "7 cells have it, and the standard error is about 0.05.", "r²SCAN": -1.47, "HSE06": -1.3, "DD-PBE0": -0.96, "HISS": -0.99, "HSE06, relaxed": -1.25}], "agreement": {"margin": 0.12, "all methods": {"on_each_member's_sign": {"agree": 5, "disagree": 0}, "on_each_pair's_order": {"agree": 8, "disagree": 0, "too_close_to_tell": 2}}, "HSE06 against r²SCAN": {"on_each_member's_sign": {"agree": 5, "disagree": 0}, "on_each_pair's_order": {"agree": 8, "disagree": 0, "too_close_to_tell": 2}, "mean_difference": 0.178, "mean_absolute_difference_as_percent_of_the_mean_size": 14.8, "mean_absolute_difference_in_changes_between_members_as_percent_of_their_mean_size": 11.8}, "DD-PBE0 against r²SCAN": {"on_each_member's_sign": {"agree": 5, "disagree": 0}, "on_each_pair's_order": {"agree": 8, "disagree": 0, "too_close_to_tell": 2}, "mean_difference": 0.572, "mean_absolute_difference_as_percent_of_the_mean_size": 47.6, "mean_absolute_difference_in_changes_between_members_as_percent_of_their_mean_size": 34.0}, "HISS against r²SCAN": {"on_each_member's_sign": {"agree": 5, "disagree": 0}, "on_each_pair's_order": {"agree": 8, "disagree": 0, "too_close_to_tell": 2}, "mean_difference": 0.444, "mean_absolute_difference_as_percent_of_the_mean_size": 36.9, "mean_absolute_difference_in_changes_between_members_as_percent_of_their_mean_size": 17.0}, "HSE06, relaxed against r²SCAN": {"on_each_member's_sign": {"agree": 5, "disagree": 0}, "on_each_pair's_order": {"agree": 8, "disagree": 0, "too_close_to_tell": 2}, "mean_difference": 0.212, "mean_absolute_difference_as_percent_of_the_mean_size": 17.6, "mean_absolute_difference_in_changes_between_members_as_percent_of_their_mean_size": 9.2}}}, {"quantity": "the mean over cells of a cell's lowest formation energy at charge −1 as H⁻, with the Fermi level at the conduction edge, in eV", "methods_and_checks": ["Plane-wave PAW DFT, in periodic amorphous cells of about 72 metal atoms that a learned potential quenched and r²SCAN relaxed. r²SCAN found the structures, and the hybrids are single points there. DD-PBE0 has 1/ε∞ of exact exchange, and HISS is a double range-separated hybrid. \"HSE06, relaxed\" is no single point, but has each structure converged again in HSE06. The hybrids ran only at each cell's weightiest sites and saddles, of which there are mostly 10 to 25. The film wasn't annealed about the proton. At −1, H may be H⁻ on metal, or a hydroxyl beside two electrons that metals trap, which in In–Ga–Zn oxides is usually the lower. The methods share their cells, so they can agree on a difference that is only the cells' scatter, and the margin is only about one standard error of a difference. A formation energy has the Fermi level at the same method's conduction edge, with the atoms at rest, counts O from ½O₂ and H from ½H₂, and has Kumagai and Oba's correction for a charge's images, as the mean over the cell's converged structures at that charge. The level is the Fermi level at which the lowest forms that were found at the two charges tie, wherever they lie in the cell. It's counted from that edge, so one in the gap is negative. We found no measured thermodynamic level or formation energy of this defect in an amorphous film, so those and their trends with composition are unchecked. r²SCAN and HSE06 make H a shallow donor in crystalline ZnO, In₂O₃ and β-Ga₂O₃, as H or muonium is observed to be, while DD-PBE0 and HISS put its (+1/−1) level 0.3 eV under β-Ga₂O₃'s conduction edge. In dense amorphous InGaZnO₄ each method makes the lowest H⁺ stabler than the lowest H⁻ up to the conduction edge, in all eight cells, and in HSE06 no neutral atom was stable at any of 58 sites, as measured carriers and muons imply. A hydroxyl beside two trapped electrons, which was searched after that check, is stabler than the cell's lowest H⁺ at the edge in one of them in DD-PBE0 and HISS, and in none in r²SCAN or HSE06. With no bar set, H⁻'s filled level there (at the 50 or so sites where it stood out from the valence band) was on average 27% shallower in HSE06 than a measured state that grows with H but may be OH's, and 3 to 6% deeper in HISS and DD-PBE0. Five of hydrogen's harmonic wavenumbers in crystalline ZnO and In₂O₃ were 5.3% from measured ones in r²SCAN (root mean square, with the stretches' anharmonicity taken out), which just misses our bar of 5%. HSE06's gap of amorphous InGaZnO₄ is 21% under measured ones, and DD-PBE0's and HISS's are 8 to 9% over."], "members": [{"member": "In:Ga:Zn = 0:1:2, cooled at 30 K/ps", "note": "7 cells have it, and the standard error is about 0.10.", "r²SCAN": 0.29, "HSE06": 0.09, "DD-PBE0": -0.43, "HISS": -0.32, "HSE06, relaxed": 0.08}, {"member": "In:Ga:Zn = 1:3:6, cooled at 10 K/ps", "note": "8 cells have it, and the standard error is about 0.12.", "r²SCAN": 0.47, "HSE06": 0.25, "DD-PBE0": -0.23, "HISS": -0.24, "HSE06, relaxed": 0.22}, {"member": "In:Ga:Zn = 1:1:2, cooled at 30 K/ps", "note": "8 cells have it, and the standard error is about 0.07. In one of those cells a low site came from another search, which did anneal the film.", "r²SCAN": 0.79, "HSE06": 0.61, "DD-PBE0": 0.18, "HISS": 0.18, "HSE06, relaxed": 0.58}, {"member": "In:Ga:Zn = 2:1:2, cooled at 10 K/ps", "note": "7 cells have it, and the standard error is about 0.09.", "r²SCAN": 0.95, "HSE06": 0.8, "DD-PBE0": 0.42, "HISS": 0.4, "HSE06, relaxed": 0.76}, {"member": "In:Ga:Zn = 3:1:2, cooled at 10 K/ps", "note": "7 cells have it, and the standard error is about 0.07.", "r²SCAN": 0.94, "HSE06": 0.8, "DD-PBE0": 0.44, "HISS": 0.33, "HSE06, relaxed": 0.77}], "agreement": {"margin": 0.17, "all methods": {"on_each_member's_sign": {"agree": 3, "disagree": 2}, "on_each_pair's_order": {"agree": 6, "disagree": 0, "too_close_to_tell": 4}}, "HSE06 against r²SCAN": {"on_each_member's_sign": {"agree": 4, "disagree": 0, "too_close_to_tell": 1}, "on_each_pair's_order": {"agree": 6, "disagree": 0, "too_close_to_tell": 4}, "mean_difference": -0.178, "mean_absolute_difference_as_percent_of_the_mean_size": 25.9, "mean_absolute_difference_in_changes_between_members_as_percent_of_their_mean_size": 11.7}, "DD-PBE0 against r²SCAN": {"on_each_member's_sign": {"agree": 3, "disagree": 2}, "on_each_pair's_order": {"agree": 7, "disagree": 0, "too_close_to_tell": 3}, "mean_difference": -0.612, "mean_absolute_difference_as_percent_of_the_mean_size": 89.0, "mean_absolute_difference_in_changes_between_members_as_percent_of_their_mean_size": 34.1}, "HISS against r²SCAN": {"on_each_member's_sign": {"agree": 3, "disagree": 2}, "on_each_pair's_order": {"agree": 6, "disagree": 0, "too_close_to_tell": 4}, "mean_difference": -0.618, "mean_absolute_difference_as_percent_of_the_mean_size": 89.8, "mean_absolute_difference_in_changes_between_members_as_percent_of_their_mean_size": 17.9}, "HSE06, relaxed against r²SCAN": {"on_each_member's_sign": {"agree": 4, "disagree": 0, "too_close_to_tell": 1}, "on_each_pair's_order": {"agree": 6, "disagree": 0, "too_close_to_tell": 4}, "mean_difference": -0.206, "mean_absolute_difference_as_percent_of_the_mean_size": 29.9, "mean_absolute_difference_in_changes_between_members_as_percent_of_their_mean_size": 10.1}}}, {"quantity": "the mean over cells of the long-range barrier at charge +1, in eV", "methods_and_checks": ["Plane-wave PAW DFT, in periodic amorphous cells of about 72 metal atoms that a learned potential quenched and r²SCAN relaxed. r²SCAN found the structures, and the hybrids are single points there. DD-PBE0 has 1/ε∞ of exact exchange, and HISS is a double range-separated hybrid. \"HSE06, relaxed\" is no single point, but has each structure converged again in HSE06. The hybrids ran only at each cell's weightiest sites and saddles, of which there are mostly 10 to 25. The film wasn't annealed about the proton. At −1, H may be H⁻ on metal, or a hydroxyl beside two electrons that metals trap, which in In–Ga–Zn oxides is usually the lower. The methods share their cells, so they can agree on a difference that is only the cells' scatter, and the margin is only about one standard error of a difference. D is the diffusivity of one defect of charge +1 on a cell's network of hops, and the barrier is that of the lowest way across it. D at the edge is for the Fermi level at the conduction edge, if the proton freely becomes the cell's lowest hydride or, where that was searched, its lowest hydroxyl beside two trapped electrons, which are assumed not to move. It counts H's own three modes in each. A hydride can in fact hop, which may raise it by several decades where the (+1/−1) level is in the gap, while a lower form at −1 would lower it. For H⁺ in crystalline In₂O₃, HSE06's diffusivity at 450 °C was 6 times the measured one, within our bar of 30 times, but its activation energy was 44% (0.21 eV) too high, which misses our bar of 25%. In amorphous InGaZnO₄, HSE06's diffusivity (a geometric mean of eight cells) was off from four measured ones by a factor of 12 (from the logarithms' root mean square), within the bar of 30, being about 12 times too low at 100 °C and 19 times too high at 400. Its activation energy was 54% (0.44 eV) over the slope through those four, which misses the bar of 25%, and the other methods' were 46 to 68% over. The search was widened after the first comparison, in which HSE06 had a factor of 14 and 61%. The four are from one study, by way of a later paper's figure, of films rich in H whose ratio we took to be 1:1:1, and don't lie on one line: deuterium's slope up to 200 °C is 0.89 eV, and H's from 300 °C is 1.29. In crystalline ZnO, where we set no bar as measured slopes disagree, HSE06's diffusivity at 300 °C was about 85 times two measured ones, which traps may lower. Models of films' anneals and transistors' drift that were built on like calculations have missed their tests against measurements."], "members": [{"member": "In:Ga:Zn = 0:1:2, cooled at 30 K/ps", "note": "7 cells have it, and the standard error is about 0.06.", "r²SCAN": 1.33, "HSE06": 1.38, "DD-PBE0": 1.42, "HISS": 1.52, "HSE06, relaxed": 1.38}, {"member": "In:Ga:Zn = 1:3:6, cooled at 10 K/ps", "note": "8 cells have it, and the standard error is about 0.03.", "r²SCAN": 1.16, "HSE06": 1.22, "DD-PBE0": 1.25, "HISS": 1.34, "HSE06, relaxed": 1.22}, {"member": "In:Ga:Zn = 1:1:2, cooled at 30 K/ps", "note": "8 cells have it, and the standard error is about 0.05. In one of those cells a low site came from another search, which did anneal the film.", "r²SCAN": 1.21, "HSE06": 1.27, "DD-PBE0": 1.29, "HISS": 1.39, "HSE06, relaxed": 1.27}, {"member": "In:Ga:Zn = 2:1:2, cooled at 10 K/ps", "note": "6 cells have it, and the standard error is about 0.07.", "r²SCAN": 1.28, "HSE06": 1.34, "DD-PBE0": 1.35, "HISS": 1.45, "HSE06, relaxed": 1.33}, {"member": "In:Ga:Zn = 3:1:2, cooled at 10 K/ps", "note": "7 cells have it, and the standard error is about 0.06.", "r²SCAN": 1.24, "HSE06": 1.27, "DD-PBE0": 1.27, "HISS": 1.35, "HSE06, relaxed": 1.27}], "agreement": {"margin": 0.09, "all methods": {"on_each_member's_sign": {"agree": 5, "disagree": 0}, "on_each_pair's_order": {"agree": 3, "disagree": 0, "too_close_to_tell": 7}}, "HSE06 against r²SCAN": {"on_each_member's_sign": {"agree": 5, "disagree": 0}, "on_each_pair's_order": {"agree": 3, "disagree": 0, "too_close_to_tell": 7}, "mean_difference": 0.052, "mean_absolute_difference_as_percent_of_the_mean_size": 4.2, "mean_absolute_difference_in_changes_between_members_as_percent_of_their_mean_size": null}, "DD-PBE0 against r²SCAN": {"on_each_member's_sign": {"agree": 5, "disagree": 0}, "on_each_pair's_order": {"agree": 3, "disagree": 0, "too_close_to_tell": 7}, "mean_difference": 0.072, "mean_absolute_difference_as_percent_of_the_mean_size": 5.8, "mean_absolute_difference_in_changes_between_members_as_percent_of_their_mean_size": null}, "HISS against r²SCAN": {"on_each_member's_sign": {"agree": 5, "disagree": 0}, "on_each_pair's_order": {"agree": 3, "disagree": 0, "too_close_to_tell": 7}, "mean_difference": 0.166, "mean_absolute_difference_as_percent_of_the_mean_size": 13.3, "mean_absolute_difference_in_changes_between_members_as_percent_of_their_mean_size": null}, "HSE06, relaxed against r²SCAN": {"on_each_member's_sign": {"agree": 5, "disagree": 0}, "on_each_pair's_order": {"agree": 3, "disagree": 0, "too_close_to_tell": 7}, "mean_difference": 0.05, "mean_absolute_difference_as_percent_of_the_mean_size": 4.0, "mean_absolute_difference_in_changes_between_members_as_percent_of_their_mean_size": null}}}, {"quantity": "the mean over cells of the formation energy at charge +1 at the top of the lowest way of hops across a cell, with the Fermi level at the conduction edge, in eV", "methods_and_checks": ["Plane-wave PAW DFT, in periodic amorphous cells of about 72 metal atoms that a learned potential quenched and r²SCAN relaxed. r²SCAN found the structures, and the hybrids are single points there. DD-PBE0 has 1/ε∞ of exact exchange, and HISS is a double range-separated hybrid. \"HSE06, relaxed\" is no single point, but has each structure converged again in HSE06. The hybrids ran only at each cell's weightiest sites and saddles, of which there are mostly 10 to 25. The film wasn't annealed about the proton. At −1, H may be H⁻ on metal, or a hydroxyl beside two electrons that metals trap, which in In–Ga–Zn oxides is usually the lower. The methods share their cells, so they can agree on a difference that is only the cells' scatter, and the margin is only about one standard error of a difference. A formation energy has the Fermi level at the same method's conduction edge, with the atoms at rest, counts O from ½O₂ and H from ½H₂, and has Kumagai and Oba's correction for a charge's images, as the mean over the cell's converged structures at that charge. The level is the Fermi level at which the lowest forms that were found at the two charges tie, wherever they lie in the cell. It's counted from that edge, so one in the gap is negative. For H⁺ in crystalline In₂O₃, HSE06's diffusivity at 450 °C was 6 times the measured one, within our bar of 30 times, but its activation energy was 44% (0.21 eV) too high, which misses our bar of 25%. In amorphous InGaZnO₄, HSE06's diffusivity (a geometric mean of eight cells) was off from four measured ones by a factor of 12 (from the logarithms' root mean square), within the bar of 30, being about 12 times too low at 100 °C and 19 times too high at 400. Its activation energy was 54% (0.44 eV) over the slope through those four, which misses the bar of 25%, and the other methods' were 46 to 68% over. The search was widened after the first comparison, in which HSE06 had a factor of 14 and 61%. The four are from one study, by way of a later paper's figure, of films rich in H whose ratio we took to be 1:1:1, and don't lie on one line: deuterium's slope up to 200 °C is 0.89 eV, and H's from 300 °C is 1.29. In crystalline ZnO, where we set no bar as measured slopes disagree, HSE06's diffusivity at 300 °C was about 85 times two measured ones, which traps may lower. Models of films' anneals and transistors' drift that were built on like calculations have missed their tests against measurements."], "members": [{"member": "In:Ga:Zn = 0:1:2, cooled at 30 K/ps", "note": "7 cells have it, and the standard error is about 0.04.", "r²SCAN": 0.38, "HSE06": 0.66, "DD-PBE0": 1.17, "HISS": 1.04, "HSE06, relaxed": 0.67}, {"member": "In:Ga:Zn = 1:3:6, cooled at 10 K/ps", "note": "8 cells have it, and the standard error is about 0.03.", "r²SCAN": 0.21, "HSE06": 0.46, "DD-PBE0": 0.9, "HISS": 0.82, "HSE06, relaxed": 0.49}, {"member": "In:Ga:Zn = 1:1:2, cooled at 30 K/ps", "note": "8 cells have it, and the standard error is about 0.03. In one of those cells a low site came from another search, which did anneal the film.", "r²SCAN": 0.01, "HSE06": 0.24, "DD-PBE0": 0.67, "HISS": 0.65, "HSE06, relaxed": 0.27}, {"member": "In:Ga:Zn = 2:1:2, cooled at 10 K/ps", "note": "6 cells have it, and the standard error is about 0.05.", "r²SCAN": -0.17, "HSE06": 0.04, "DD-PBE0": 0.4, "HISS": 0.38, "HSE06, relaxed": 0.06}, {"member": "In:Ga:Zn = 3:1:2, cooled at 10 K/ps", "note": "7 cells have it, and the standard error is about 0.05.", "r²SCAN": -0.23, "HSE06": -0.03, "DD-PBE0": 0.31, "HISS": 0.36, "HSE06, relaxed": 0.01}], "agreement": {"margin": 0.07, "all methods": {"on_each_member's_sign": {"agree": 2, "disagree": 2, "too_close_to_tell": 1}, "on_each_pair's_order": {"agree": 9, "disagree": 0, "too_close_to_tell": 1}}, "HSE06 against r²SCAN": {"on_each_member's_sign": {"agree": 2, "disagree": 0, "too_close_to_tell": 3}, "on_each_pair's_order": {"agree": 9, "disagree": 0, "too_close_to_tell": 1}, "mean_difference": 0.234, "mean_absolute_difference_as_percent_of_the_mean_size": 117.0, "mean_absolute_difference_in_changes_between_members_as_percent_of_their_mean_size": 12.5}, "DD-PBE0 against r²SCAN": {"on_each_member's_sign": {"agree": 2, "disagree": 2, "too_close_to_tell": 1}, "on_each_pair's_order": {"agree": 9, "disagree": 0, "too_close_to_tell": 1}, "mean_difference": 0.65, "mean_absolute_difference_as_percent_of_the_mean_size": 325.0, "mean_absolute_difference_in_changes_between_members_as_percent_of_their_mean_size": 38.7}, "HISS against r²SCAN": {"on_each_member's_sign": {"agree": 2, "disagree": 2, "too_close_to_tell": 1}, "on_each_pair's_order": {"agree": 9, "disagree": 0, "too_close_to_tell": 1}, "mean_difference": 0.61, "mean_absolute_difference_as_percent_of_the_mean_size": 305.0, "mean_absolute_difference_in_changes_between_members_as_percent_of_their_mean_size": 16.9}, "HSE06, relaxed against r²SCAN": {"on_each_member's_sign": {"agree": 2, "disagree": 0, "too_close_to_tell": 3}, "on_each_pair's_order": {"agree": 9, "disagree": 0, "too_close_to_tell": 1}, "mean_difference": 0.26, "mean_absolute_difference_as_percent_of_the_mean_size": 130.0, "mean_absolute_difference_in_changes_between_members_as_percent_of_their_mean_size": 10.0}}}, {"quantity": "the mean over cells of log10 of D, in cm²/s, at 300 °C", "methods_and_checks": ["Plane-wave PAW DFT, in periodic amorphous cells of about 72 metal atoms that a learned potential quenched and r²SCAN relaxed. r²SCAN found the structures, and the hybrids are single points there. DD-PBE0 has 1/ε∞ of exact exchange, and HISS is a double range-separated hybrid. \"HSE06, relaxed\" is no single point, but has each structure converged again in HSE06. The hybrids ran only at each cell's weightiest sites and saddles, of which there are mostly 10 to 25. The film wasn't annealed about the proton. At −1, H may be H⁻ on metal, or a hydroxyl beside two electrons that metals trap, which in In–Ga–Zn oxides is usually the lower. The methods share their cells, so they can agree on a difference that is only the cells' scatter, and the margin is only about one standard error of a difference. D is the diffusivity of one defect of charge +1 on a cell's network of hops, and the barrier is that of the lowest way across it. D at the edge is for the Fermi level at the conduction edge, if the proton freely becomes the cell's lowest hydride or, where that was searched, its lowest hydroxyl beside two trapped electrons, which are assumed not to move. It counts H's own three modes in each. A hydride can in fact hop, which may raise it by several decades where the (+1/−1) level is in the gap, while a lower form at −1 would lower it. For H⁺ in crystalline In₂O₃, HSE06's diffusivity at 450 °C was 6 times the measured one, within our bar of 30 times, but its activation energy was 44% (0.21 eV) too high, which misses our bar of 25%. In amorphous InGaZnO₄, HSE06's diffusivity (a geometric mean of eight cells) was off from four measured ones by a factor of 12 (from the logarithms' root mean square), within the bar of 30, being about 12 times too low at 100 °C and 19 times too high at 400. Its activation energy was 54% (0.44 eV) over the slope through those four, which misses the bar of 25%, and the other methods' were 46 to 68% over. The search was widened after the first comparison, in which HSE06 had a factor of 14 and 61%. The four are from one study, by way of a later paper's figure, of films rich in H whose ratio we took to be 1:1:1, and don't lie on one line: deuterium's slope up to 200 °C is 0.89 eV, and H's from 300 °C is 1.29. In crystalline ZnO, where we set no bar as measured slopes disagree, HSE06's diffusivity at 300 °C was about 85 times two measured ones, which traps may lower. Models of films' anneals and transistors' drift that were built on like calculations have missed their tests against measurements."], "members": [{"member": "In:Ga:Zn = 0:1:2, cooled at 30 K/ps", "note": "7 cells have it, and the standard error is about 0.6.", "r²SCAN": -12.4, "HSE06": -12.8, "DD-PBE0": -13.0, "HISS": -13.7, "HSE06, relaxed": -12.8}, {"member": "In:Ga:Zn = 1:3:6, cooled at 10 K/ps", "note": "8 cells have it, and the standard error is about 0.4.", "r²SCAN": -10.8, "HSE06": -11.1, "DD-PBE0": -11.3, "HISS": -12.1, "HSE06, relaxed": -11.1}, {"member": "In:Ga:Zn = 1:1:2, cooled at 30 K/ps", "note": "8 cells have it, and the standard error is about 0.4. In one of those cells a low site came from another search, which did anneal the film.", "r²SCAN": -11.7, "HSE06": -12.0, "DD-PBE0": -12.1, "HISS": -12.5, "HSE06, relaxed": -12.0}, {"member": "In:Ga:Zn = 2:1:2, cooled at 10 K/ps", "note": "6 cells have it, and the standard error is about 0.5.", "r²SCAN": -12.0, "HSE06": -12.2, "DD-PBE0": -12.3, "HISS": -13.0, "HSE06, relaxed": -12.1}, {"member": "In:Ga:Zn = 3:1:2, cooled at 10 K/ps", "note": "7 cells have it, and the standard error is about 0.4.", "r²SCAN": -12.0, "HSE06": -12.0, "DD-PBE0": -12.0, "HISS": -12.3, "HSE06, relaxed": -11.9}], "agreement": {"margin": 0.81, "all methods": {"on_each_member's_sign": {"agree": 5, "disagree": 0}, "on_each_pair's_order": {"agree": 2, "disagree": 0, "too_close_to_tell": 8}}, "HSE06 against r²SCAN": {"on_each_member's_sign": {"agree": 5, "disagree": 0}, "on_each_pair's_order": {"agree": 4, "disagree": 0, "too_close_to_tell": 6}, "mean_difference": -0.24, "mean_absolute_difference_as_percent_of_the_mean_size": 2.0, "mean_absolute_difference_in_changes_between_members_as_percent_of_their_mean_size": null}, "DD-PBE0 against r²SCAN": {"on_each_member's_sign": {"agree": 5, "disagree": 0}, "on_each_pair's_order": {"agree": 2, "disagree": 0, "too_close_to_tell": 8}, "mean_difference": -0.36, "mean_absolute_difference_as_percent_of_the_mean_size": 3.1, "mean_absolute_difference_in_changes_between_members_as_percent_of_their_mean_size": null}, "HISS against r²SCAN": {"on_each_member's_sign": {"agree": 5, "disagree": 0}, "on_each_pair's_order": {"agree": 2, "disagree": 0, "too_close_to_tell": 8}, "mean_difference": -0.94, "mean_absolute_difference_as_percent_of_the_mean_size": 8.0, "mean_absolute_difference_in_changes_between_members_as_percent_of_their_mean_size": null}, "HSE06, relaxed against r²SCAN": {"on_each_member's_sign": {"agree": 5, "disagree": 0}, "on_each_pair's_order": {"agree": 3, "disagree": 0, "too_close_to_tell": 7}, "mean_difference": -0.2, "mean_absolute_difference_as_percent_of_the_mean_size": 2.0, "mean_absolute_difference_in_changes_between_members_as_percent_of_their_mean_size": null}}}, {"quantity": "the mean over cells of log10 of D at the edge, in cm²/s, at 300 °C", "methods_and_checks": ["Plane-wave PAW DFT, in periodic amorphous cells of about 72 metal atoms that a learned potential quenched and r²SCAN relaxed. r²SCAN found the structures, and the hybrids are single points there. DD-PBE0 has 1/ε∞ of exact exchange, and HISS is a double range-separated hybrid. \"HSE06, relaxed\" is no single point, but has each structure converged again in HSE06. The hybrids ran only at each cell's weightiest sites and saddles, of which there are mostly 10 to 25. The film wasn't annealed about the proton. At −1, H may be H⁻ on metal, or a hydroxyl beside two electrons that metals trap, which in In–Ga–Zn oxides is usually the lower. The methods share their cells, so they can agree on a difference that is only the cells' scatter, and the margin is only about one standard error of a difference. D is the diffusivity of one defect of charge +1 on a cell's network of hops, and the barrier is that of the lowest way across it. D at the edge is for the Fermi level at the conduction edge, if the proton freely becomes the cell's lowest hydride or, where that was searched, its lowest hydroxyl beside two trapped electrons, which are assumed not to move. It counts H's own three modes in each. A hydride can in fact hop, which may raise it by several decades where the (+1/−1) level is in the gap, while a lower form at −1 would lower it. For H⁺ in crystalline In₂O₃, HSE06's diffusivity at 450 °C was 6 times the measured one, within our bar of 30 times, but its activation energy was 44% (0.21 eV) too high, which misses our bar of 25%. In amorphous InGaZnO₄, HSE06's diffusivity (a geometric mean of eight cells) was off from four measured ones by a factor of 12 (from the logarithms' root mean square), within the bar of 30, being about 12 times too low at 100 °C and 19 times too high at 400. Its activation energy was 54% (0.44 eV) over the slope through those four, which misses the bar of 25%, and the other methods' were 46 to 68% over. The search was widened after the first comparison, in which HSE06 had a factor of 14 and 61%. The four are from one study, by way of a later paper's figure, of films rich in H whose ratio we took to be 1:1:1, and don't lie on one line: deuterium's slope up to 200 °C is 0.89 eV, and H's from 300 °C is 1.29. In crystalline ZnO, where we set no bar as measured slopes disagree, HSE06's diffusivity at 300 °C was about 85 times two measured ones, which traps may lower. Models of films' anneals and transistors' drift that were built on like calculations have missed their tests against measurements."], "members": [{"member": "In:Ga:Zn = 0:1:2, cooled at 30 K/ps", "note": "7 cells have it, and the standard error is about 0.7.", "r²SCAN": -12.4, "HSE06": -12.8, "DD-PBE0": -16.0, "HISS": -15.2, "HSE06, relaxed": -12.8}, {"member": "In:Ga:Zn = 1:3:6, cooled at 10 K/ps", "note": "8 cells have it, and the standard error is about 0.6.", "r²SCAN": -10.8, "HSE06": -11.4, "DD-PBE0": -13.8, "HISS": -13.4, "HSE06, relaxed": -11.4}, {"member": "In:Ga:Zn = 1:1:2, cooled at 30 K/ps", "note": "8 cells have it, and the standard error is about 0.5. In one of those cells a low site came from another search, which did anneal the film.", "r²SCAN": -11.7, "HSE06": -12.0, "DD-PBE0": -12.6, "HISS": -12.8, "HSE06, relaxed": -12.0}, {"member": "In:Ga:Zn = 2:1:2, cooled at 10 K/ps", "note": "6 cells have it, and the standard error is about 0.5.", "r²SCAN": -12.0, "HSE06": -12.2, "DD-PBE0": -12.3, "HISS": -13.0, "HSE06, relaxed": -12.1}, {"member": "In:Ga:Zn = 3:1:2, cooled at 10 K/ps", "note": "7 cells have it, and the standard error is about 0.4.", "r²SCAN": -12.0, "HSE06": -12.0, "DD-PBE0": -12.0, "HISS": -12.3, "HSE06, relaxed": -11.9}], "agreement": {"margin": 0.93, "all methods": {"on_each_member's_sign": {"agree": 5, "disagree": 0}, "on_each_pair's_order": {"agree": 1, "disagree": 2, "too_close_to_tell": 7}}, "HSE06 against r²SCAN": {"on_each_member's_sign": {"agree": 5, "disagree": 0}, "on_each_pair's_order": {"agree": 1, "disagree": 0, "too_close_to_tell": 9}, "mean_difference": -0.3, "mean_absolute_difference_as_percent_of_the_mean_size": 2.5, "mean_absolute_difference_in_changes_between_members_as_percent_of_their_mean_size": null}, "DD-PBE0 against r²SCAN": {"on_each_member's_sign": {"agree": 5, "disagree": 0}, "on_each_pair's_order": {"agree": 1, "disagree": 2, "too_close_to_tell": 7}, "mean_difference": -1.56, "mean_absolute_difference_as_percent_of_the_mean_size": 13.2, "mean_absolute_difference_in_changes_between_members_as_percent_of_their_mean_size": null}, "HISS against r²SCAN": {"on_each_member's_sign": {"agree": 5, "disagree": 0}, "on_each_pair's_order": {"agree": 1, "disagree": 1, "too_close_to_tell": 8}, "mean_difference": -1.56, "mean_absolute_difference_as_percent_of_the_mean_size": 13.2, "mean_absolute_difference_in_changes_between_members_as_percent_of_their_mean_size": null}, "HSE06, relaxed against r²SCAN": {"on_each_member's_sign": {"agree": 5, "disagree": 0}, "on_each_pair's_order": {"agree": 1, "disagree": 0, "too_close_to_tell": 9}, "mean_difference": -0.26, "mean_absolute_difference_as_percent_of_the_mean_size": 2.5, "mean_absolute_difference_in_changes_between_members_as_percent_of_their_mean_size": null}}}]}